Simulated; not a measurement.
{"formula": "Rb4YPu3O12", "space_group": "I4/mmm", "property": "refractive index and optical absorption", "method": {"name": "r²SCAN by independent particles, moved to HSE06's gap, without excitons, local fields, phonons or spin–orbit coupling", "program": "dft", "known_error": "In our test on PbTe, whose gap spin–orbit coupling nearly closes, this method falsely made it a solar cell of 28% efficiency."}, "notes": ["Spin–orbit coupling, which is left out, splits a partly filled f shell, and may change the gap and this spectrum markedly.", "The onsets share the error of HSE06's gap. We have no test on such magnets, and in our tests on four magnetic dioxides of actinides HSE06 missed the measured gap by 0.3 eV on average.", "Coordinates of k are in the reciprocal axes of the conventional cell.", "The remaining notes are on the crystal's structure and ground state.", "A partly filled 5f shell has several states in r²SCAN, and a calculation can end in one that is up to 0.1 eV per atom above the lowest, with another gap and another ranking of the magnetic orders. An order of the 5f electrons can distort a crystal far more here than it really does: in our tests it strained a cubic one by 3.5%.", "r²SCAN puts the filled 5f levels of plutonium too high and the empty ones too low, so the real gap may be much wider than r²SCAN's, as it was by 1.5 to 2 eV in our tests of three dioxides.", "The ground state's two gaps alone don't show whether spin–orbit coupling has inverted the bands.", "With spin–orbit coupling a gap in r²SCAN is usually too narrow, unless the bands are inverted, so it needn't be nearer the real one than the gap without.", "r²SCAN can choose the wrong magnetic order, or give one to a crystal that really has none."], "caution": "Some of these results are doubtful; see the notes after them.", "values": {"refractive_index_at_long_wavelengths": 2.17, "electronic_permittivity": 4.72, "refractive_index_at_589_nm": 2.35, "refractive_index_at_589_nm_by_polarisation": {"across c": 2.34, "along c": 2.39}, "birefringence_at_long_wavelengths": 0.063, "birefringence_at_589_nm": 0.048, "abbe_number": null, "onset_of_direct_absorption_at_1_per_μm_eV": 2.47, "onset_above_band_gap_eV": 0.4, "onset_of_direct_absorption_at_10_per_μm_eV": 2.59, "direct_absorption_at_589_nm_per_μm": 0, "efficiency_of_an_ideal_solar_cell_0.5_μm_thick_by_direct_absorption_percent": 10.5}, "structure": {"cell": {"a": 8.605, "c": 8.596}, "sites": [["Rb", "8f", 0.25, 0.25, 0.25], ["Y", "2a", 0, 0, 0], ["Pu", "2b", 0, 0, 0.5], ["Pu", "4c", 0, 0.5, 0], ["O", "4d", 0, 0.5, 0.25], ["O", "4e", 0, 0, 0.2634], ["O", "8i", 0.268, 0, 0], ["O", "8j", 0.2676, 0.5, 0]], "relaxed_in": "r²SCAN", "starting_structure": "a calculated one from the Alexandria database"}, "ground_state": {"method": "r²SCAN", "program": "dft", "energy_above_hull_meV_per_atom": 38, "magnetic_order": "ferrimagnetic"}, "notes_on_the_results": {"notes": ["Spin–orbit coupling takes much of r²SCAN's gap, so this spectrum, which lacks it, may be far from the real one.", "Every transition is moved up by 1.77 eV, which makes the least direct gap 2.47 eV, as in HSE06. The band gap in HSE06 is 2.07 eV, and without phonons nothing is absorbed between the two. The calculated cell is nearly 4 copies of a smaller one, whose bands it folds together, so the least direct gap here may be an indirect gap of that smaller cell.", "The transition across r²SCAN's least direct gap, at the zone-boundary point k = (0.5, 0.5, 0) in this cell's folded zone, is weak: its Kane energy 2|p|²/m is 0.09 eV, as a mean over polarisations (0.14 across c and 0.00 along c). No transition at that point up to 3.0 eV higher has a mean Kane energy of 1 eV.", "The polarisations' onsets lie close together: their spread, from where one reaches 1 per μm to where all do, is 0.06 eV.", "Up to 9 eV, the mean ε₂, smoothed by 0.1 eV, has peaks of 3.0 at 3.1 eV, 3.9 at 4.3 eV and 5.2 at 6.9 eV.", "The mean index rises by 0.3932 from 656 to 486 nm, for an Abbe number of 3.4, which doesn't count, since the crystal absorbs at or near those wavelengths.", "Sunlight (AM1.5G) offers 13.1 mA/cm² above the band gap of 2.07 eV, of which a film 500 nm thick on a mirror, with no reflection at its front, absorbs 6.5 by direct transitions. With only the radiative loss of a perfect absorber with that gap, a film's efficiency would be 10.5%. That is as uncertain as the absorption near the edge.", "The shift exceeds the gap that it corrects, so the strength of the absorption near the edge is uncertain. Where that absorption is strong, the index is uncertain too, even at long wavelengths. In a magnet one shift for all transitions is crude, and those within an ion's own shell, which colour many such crystals, are missing. With Pu, spin–orbit coupling could lower the edge by anything from almost nothing to about 1.2 eV, and no value from this spectrum is corrected for that. If p, d or f levels of Pu form a band edge, spin–orbit coupling mixes them, which can brighten a weak or forbidden transition, though not one that parity forbids. r²SCAN misplaces the f levels of Pu, so the transitions from or to them are unreliable.", "The remaining notes are on the crystal's structure and ground state.", "The crystal's relaxation began in space group Im-3m with 20 atoms in the primitive cell, and didn't keep that symmetry.", "The ground state's moments on plutonium are the spins alone, without the orbital moments that spin–orbit coupling brings. The real moments on plutonium, and their order, may be quite different, or they may vanish."]}, "run_times": {"this_property": ["HSE06 single point with band energies, 2 runs (20 atoms, 3×3×3 k-mesh, bands at 5 k-points, spin-polarised): 4.5 to 6.0 min each on 16 vCPUs (Intel Xeon).", "PBEsol+U single point, 2 runs (20 atoms, 2×2×2 k-mesh, spin-polarised): 15 to 31 s each on 4 vCPUs (Intel Xeon).", "PBEsol+U search for the lowest filling of the orbitals (20 atoms, 2×2×2 k-mesh, spin-polarised, light settings): 2.5 min on 4 vCPUs (Intel Xeon).", "r²SCAN single point with independent-particle optics (20 atoms, 108 k-points, 107 empty bands, k·p interpolation between the k-points, spin-polarised): 30 min on 4 vCPUs (Intel Xeon).", "r²SCAN single point with independent-particle optics (20 atoms, 108 k-points, 1 k-point for the optics, 68 empty bands, spin-polarised): 59 s on 16 vCPUs (Intel Xeon).", "Together these used 5.3 vCPU-hours."]}}